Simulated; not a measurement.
{"material": "amorphous Ge₅₀Sb₁₃Si₇S₃₀", "nominal_atomic_percent": {"Ge": 50.0, "S": 30.0, "Sb": 13.0, "Si": 7.0}, "how_its_cells_were_made": "A learned potential (a NEP) cooled 6 melts of about 100 atoms (starting temperature 1200 K) at 0.7 K/ps, under 0.3 GPa, and another, PET-MAD, annealed them. VASP, in r²SCAN+rVV10 without spin, then relaxed each glass's atoms and volume at 0 K. The melts were cooled under a load, which was chosen to bring six trial glasses near their measured densities. So fast a quench leaves more disorder than a real glass has, and the composition may really crystallise or unmix.", "cell": "Number 4 of 6. One cell's values scatter about the glass's.", "atoms_in_the_cell": {"Ge": 51, "S": 30, "Sb": 14, "Si": 7}, "structure": {"method": "A learned potential's quench, last relaxed in r²SCAN+rVV10 by our DFT code.", "cubic_cell_side_angstrom": 13.683, "positions_angstrom": {"Ge": [[3.39, 2.78, 8.41], [0.34, 10.52, 1.17], [1.14, 9.03, 2.95], [7.66, 11.46, 2.8], [7.24, 0.72, 9.71], [10.41, 9.99, 9.9], [3.57, 12.23, 4.7], [8.98, 3.8, 3.32], [5.89, 11.53, 7.99], [1.15, 2.2, 7.39], [8.08, 11.77, 6.65], [5.97, 0.85, 13.41], [6.88, 12.45, 12.59], [11.97, 12.73, 6.98], [8.03, 9.98, 4.84], [4.86, 0.27, 3.52], [0.14, 11.25, 6.3], [9.56, 13.53, 9.98], [13.52, 9.79, 10.21], [4.15, 13.63, 1.25], [9.98, 10.4, 13.41], [1.57, 1.59, 5.02], [1.18, 2.68, 0.74], [3.57, 13.67, 10.99], [4.08, 11.14, 1.14], [10.89, 0.48, 5.14], [12.18, 9.32, 13.6], [7.29, 0.14, 3.43], [6.76, 8.68, 11.09], [4.03, 2.42, 10.75], [6.45, 10.84, 0.66], [1.2, 12.84, 4.66], [2.86, 4.05, 12.25], [0.28, 12.68, 2.34], [7.79, 9.09, 13.35], [5.77, 12.46, 10.36], [5.88, 8.91, 5.49], [13.32, 0.55, 8.47], [4.14, 12.97, 6.97], [13.19, 9.48, 4.71], [10.01, 11.04, 2.13], [10.0, 11.82, 8.23], [12.08, 2.04, 12.4], [4.84, 1.65, 6.8], [8.37, 0.34, 5.64], [0.5, 5.52, 4.14], [9.32, 12.53, 12.28], [1.77, 0.37, 0.95], [13.48, 3.1, 4.14], [7.64, 1.53, 1.39], [13.4, 7.25, 5.7]], "S": [[0.75, 3.16, 12.26], [3.12, 3.87, 0.81], [13.22, 8.28, 11.88], [3.67, 5.01, 8.18], [2.55, 6.21, 11.61], [7.0, 3.6, 4.74], [5.0, 9.49, 7.5], [7.7, 10.25, 9.91], [6.02, 6.73, 6.06], [11.16, 4.17, 12.79], [12.31, 11.55, 10.67], [12.25, 5.76, 9.79], [9.24, 7.46, 8.27], [6.48, 6.77, 9.88], [7.69, 3.73, 1.33], [5.26, 5.91, 2.96], [12.96, 3.09, 1.89], [1.23, 7.35, 7.38], [0.27, 4.23, 7.33], [4.53, 8.93, 11.28], [5.79, 5.79, 12.92], [7.81, 7.57, 1.33], [11.48, 6.3, 6.34], [2.62, 5.45, 4.92], [12.18, 8.99, 8.38], [11.55, 2.65, 5.27], [4.02, 7.88, 0.82], [9.53, 6.88, 11.72], [8.83, 6.13, 3.88], [9.13, 4.32, 9.75]], "Sb": [[7.39, 2.16, 7.4], [1.27, 13.09, 12.25], [3.75, 9.82, 3.58], [2.15, 13.0, 8.8], [11.32, 13.33, 2.5], [2.21, 10.5, 13.0], [11.54, 7.22, 1.51], [11.37, 1.79, 9.77], [0.67, 6.67, 1.75], [1.83, 10.26, 8.39], [10.0, 0.86, 0.24], [4.03, 2.59, 4.41], [6.57, 2.63, 11.48], [10.73, 9.02, 3.76]], "Si": [[6.86, 5.68, 4.4], [8.51, 6.35, 9.91], [10.63, 5.16, 11.06], [11.32, 7.02, 8.31], [5.85, 6.77, 1.15], [4.21, 7.17, 12.48], [2.0, 5.42, 6.96]]}}, "density": {"method": "The volume that VASP's r²SCAN+rVV10 gave after the learned potential's quench.", "known_error": "It was about 4% under the measured density in 32 chalcogenide glasses and films.", "g_per_cm3": 4.26}, "thermal_conductivity": {"method": "Calculated by the harmonic theory of Allen and Feldman, in r²SCAN+rVV10 without spin, by our plane-wave PAW DFT code. That relaxed the cell's atoms again at its volume, to 0.003 eV/Å, and found its force constants by perturbation theory, at 300 eV and Γ. They were interpolated to 4×4×4 wavevectors. The long-ranged forces of the Born charges are left out in this cell, and the levels there are smeared by 0.05 eV. A mode's diffusivity sums its couplings to the others by the heat flux, and we gave that sum's delta function a Gaussian's standard deviation of 0.57 meV, which is four spacings of the lower half of the modes. The modes have Bose–Einstein statistics, and the structure is frozen at every temperature. Anharmonicity, the long free paths of sound waves, any electrons' heat and a film's interfaces are left out.", "known_error": "It usually reads low, and it failed its check on changes. For about 35 chalcogenide glasses and films at room temperature, it gave a median of about 0.75 of the measured value, and 0.6 to 1.15 for eight in ten. Most bulk selenides read about 0.7, as did Ge₂Sb₂Te₅, the best-measured film, while one laboratory's films and two Te-rich glasses mostly read high. It followed the changes among bulk Ge–Ga–Se glasses, but among like tellurides it did worse than assuming none. Other temperatures are unchecked, and many such glasses soften or crystallise below 600 K.", "at_300_k_w_per_m_k": 0.229, "along_x_y_and_z_at_300_k_w_per_m_k": [0.238, 0.212, 0.238], "by_temperature_w_per_m_k": {"100 K": 0.196, "150 K": 0.215, "200 K": 0.223, "250 K": 0.227, "300 K": 0.229, "400 K": 0.232, "500 K": 0.233, "600 K": 0.234}, "notes_on_the_results": {"cautions": ["Its response to a field was very uneven, or off by over 10% by the program's estimate, so it was run again without the field."]}}, "run_times": ["r²SCAN+rVV10 relaxation, perturbation theory with a field and Allen–Feldman sums in our DFT code (102 atoms): 701 s on 16 vCPUs (AMD EPYC).", "r²SCAN+rVV10 relaxation, perturbation theory and Allen–Feldman sums in our DFT code (102 atoms): 608 s on 16 vCPUs (AMD EPYC)."]}